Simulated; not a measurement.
{"formula": "C9H10N2O", "space_group": "P-1", "property": "effective masses", "method": {"name": "r²SCAN+rVV10 without spin–orbit coupling or phonons, as the bare bands' conductivity masses, averaged over each edge's carriers at 300 K", "program": "The DFT code and BoltzTraP2 26.3.1"}, "notes": ["A carrier's mass is the harmonic mean over directions.", "The distance to the next band is the least at one k-point, among the states within 0.1 eV of the edge.", "Coordinates of k are in the reciprocal axes of the conventional cell.", "The remaining notes are on the crystal's structure and ground state.", "In a crystal of molecules, the gap in r²SCAN+rVV10 was typically 35 to 45% narrower than by G₀W₀ in our tests."], "values": {"electron_mass_mₑ": 6.4, "electron_masses_by_direction_mₑ": {"at 18° from the normal to the ac plane": 4.3, "at 4° from c": 5.1, "at 9° from the normal to the bc plane": 24}, "electron_density_of_states_mass_mₑ": 8.0, "effective_density_of_conduction_states_at_300_K_per_cm3": 5.7e+20, "conduction_bottom_at": "near k = (0.22, 0.4, 0.47)", "distance_to_the_next_conduction_band_eV": 0.01, "hole_mass_mₑ": 6.9, "hole_masses_by_direction_mₑ": {"at 13° from a": 3.4, "at 10° from c": 8.4, "at 2° from the normal to the ac plane": 45}, "hole_density_of_states_mass_mₑ": 6.4, "effective_density_of_valence_states_at_300_K_per_cm3": 4.1e+20, "valence_top_at": "Γ", "distance_to_the_next_valence_band_eV": 0.47}, "structure": {"cell": {"a": 7.109, "b": 8.029, "c": 8.185, "alpha": 61.07, "beta": 67.19, "gamma": 86.29}, "sites": [["C", "2i", -0.0055, 0.4339, 0.3207], ["C", "2i", 0.0111, 0.2634, 0.3097], ["C", "2i", 0.119, 0.6031, 0.1599], ["C", "2i", 0.152, 0.2606, 0.1404], ["C", "2i", 0.1818, 0.0885, 0.1155], ["C", "2i", 0.2597, 0.6039, 0.9831], ["C", "2i", 0.3706, 0.2118, 0.5332], ["C", "2i", 0.4192, 0.4721, 0.7898], ["C", "2i", 0.4861, 0.6668, 0.6854], ["H", "2i", 0.0932, 0.8671, 0.5652], ["H", "2i", 0.1198, 0.5709, 0.5424], ["H", "2i", 0.0699, 0.9659, 0.2495], ["H", "2i", 0.1111, 0.7366, 0.1629], ["H", "2i", 0.1648, 0.1131, -0.0214], ["H", "2i", 0.2665, 0.3007, 0.5833], ["H", "2i", 0.277, 0.0979, 0.5484], ["H", "2i", 0.3372, 0.0527, 0.0978], ["H", "2i", 0.4505, -0.014, 0.7209], ["H", "2i", 0.461, 0.3622, 0.7475], ["O", "2i", 0.4821, 0.1283, 0.6585], ["N", "2i", 0.2736, 0.4311, 0.9797], ["N", "2i", 0.39, 0.747, 0.8047]], "relaxed_in": "r²SCAN+rVV10", "starting_structure": "a measured one from the Crystallography Open Database"}, "ground_state": {"method": "r²SCAN+rVV10", "program": "dft", "energy_above_hull_meV_per_atom": 176, "magnetic_order": "none"}, "notes_on_the_results": {"notes": ["The remaining notes are on the crystal's structure and ground state.", "Its volume ends 8% smaller than in the measured structure from which it began. The calculation leaves out thermal and zero-point expansion."], "on_the_method": {"known_error": "We have no test on crystals of molecules or on bands as narrow as its electrons' and holes', whose masses depend strongly on the functional, and whose real carriers often hop as small polarons."}}, "run_times": {"this_property": ["r²SCAN+rVV10 single point with band energies, 5 runs (44 atoms, 36 k-points): from 7 s (bands at 1 k-point) to 36 s (bands at 320 k-points) on 16 vCPUs, summing to 78 s.", "BoltzTraP2, band interpolation and Boltzmann transport (44 atoms, 4 bands, 347 irreducible k-points): 3 s on 4 vCPUs (AMD EPYC).", "Together these used 21 vCPU-minutes."]}}